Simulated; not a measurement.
{"formula": "CaGaIrO6", "space_group": "P-31c", "property": "lattice thermal conductivity", "of": {"temperature_K": 300}, "method": {"name": "the phonons' Boltzmann equation with three-phonon, four-phonon and isotope scattering but none by electrons or spins, and wave-like tunnelling between branches, on forces from r²SCAN", "program": "The DFT code, phono3py 4.13 and FourPhonon 1.3, with our own scripts for the force constants", "known_error": "In our test on six metals, against the lattice's part in published calculations that have the electrons' scattering, three came within 15% and three were about 2 to 4 times too high, and four carbides and nitrides that we checked for their high values were 4 to 9 times too high."}, "notes": ["The crystal is taken as perfectly ordered, and any mixing of its elements on one kind of site, as in a solid solution, would usually lower the conductivity, and greatly if their masses differ widely.", "The conductivity is a mean over directions, for the perfect lattice as it is at 0 K, whether or not that survives to this temperature.", "The force constants were fitted to the forces in 40 randomly displaced supercells, without the long-range forces of Born charges, which need a gap.", "In r²SCAN the crystal has no gap, or one of under 0.1 eV. Heat that electrons carry, which is most of a good metal's, is left out, and so is their scattering of phonons. In our test, InAs, InSb and black phosphorus, whose calculated gaps are under 0.1 eV, came within 13% of their measured conductivities. Cu, TiC and θ-TaN came within 15% of the lattice's part in published calculations that have that scattering, but W was 4 times as high. Al was about 2 to 3.5 times as high as published even without it. TiN, HfN, TaC and NbC, which were checked for their high values, were 4 to 9 times as high as published lattice parts.", "The strongest bonds set the cubic forces' share, which says little of a loosely held atom.", "The carriers' medians are weighted by the heat that each mode carries, and that of the free path needn't be the product of the other two. These medians follow whichever modes still carry the heat, so more scattering can raise them.", "Branches are counted from the lowest at each wavevector.", "The phonons' mesh has 405 wavevectors, and a listed mode's share of the heat is that of all its equivalent wavevectors together. The modes nearest Γ also stand for the longer waves that the mesh misses, so their shares, and those of the lowest frequencies, depend on the mesh.", "Tunnelling between branches is in the conductivity, and is left out of the shares of the heat and of the medians.", "The heat capacity and the diffusivity too are the vibrations' alone.", "The supercells' electrons are smeared by 0.2 eV, which weakens any anomaly that comes from the Fermi surface.", "Wavevectors q are in the reciprocal axes of the conventional cell.", "The values leave out spin–orbit coupling.", "The remaining notes are on the crystal's structure and ground state.", "Without a U, r²SCAN can turn an insulating oxide or halide with moments into a metal.", "The magnetic orders were compared without spin–orbit coupling, which is strong on Ir, and can change which is lowest.", "r²SCAN can give a metal moments that are too large, or that the real one lacks, and can choose the wrong order."], "caution": "Some of these results are doubtful; see the notes after them.", "values": {"conductivity_W_per_m_K": 4.2, "conductivity_by_axis_W_per_m_K": {"a": 4.9, "b": 4.9, "c": 2.9}, "isotopically_pure_conductivity_W_per_m_K": 4.2, "conductivity_in_100_nm_grains_W_per_m_K": 3.0, "conductivity_by_axis_within_one_100_nm_grain_W_per_m_K": {"a": 3.5, "b": 3.5, "c": 2.0}, "frequency_below_which_heat_is_carried_in_100_nm_grains_cm-1": {"50%": 64, "90%": 171}, "percent_of_heat_by_the_lowest_three_branches_in_100_nm_grains": 56, "lattice_thermal_diffusivity_mm2_per_s": 1.7, "isochoric_heat_capacity_MJ_per_m3_K": 2.54, "heat_carriers": {"median_free_path_nm": 26, "median_speed_km_per_s": 2.6, "median_lifetime_ps": 9.8, "percent_of_heat_capacity_that_carries_half_the_heat": 0.83}, "frequency_below_which_heat_is_carried_cm-1": {"50%": 57, "90%": 130}, "percent_of_heat_by_frequency_cm-1": {"0 to 25": 4, "25 to 50": 27, "50 to 75": 39, "75 to 100": 13, "100 to 125": 6, "125 to 150": 3, "150 to 175": 2, "175 to 200": 2, "200 to 225": 1, "over 225": 4}, "percent_of_heat_by_branch": {"1": 18, "2": 21, "3": 26, "4": 5, "5": 7, "6": 7, "7 to 54": 16}, "modes_that_carry_the_most_heat": [{"branch": 3, "at": "q = (1/9, 0, 0)", "equivalent_wavevectors": 6, "frequency_cm-1": 51, "speed_km_per_s": 5.8, "lifetime_ps": 23, "percent_of_heat": 10.7}, {"branch": 3, "at": "q = (1/9, 0, 1/5)", "equivalent_wavevectors": 12, "frequency_cm-1": 57, "speed_km_per_s": 5.2, "lifetime_ps": 11, "percent_of_heat": 6.8}, {"branch": 2, "at": "q = (1/9, 0, 1/5)", "equivalent_wavevectors": 12, "frequency_cm-1": 30, "speed_km_per_s": 3.2, "lifetime_ps": 24, "percent_of_heat": 5.6}, {"branch": 1, "at": "q = (1/9, 0, 1/5)", "equivalent_wavevectors": 12, "frequency_cm-1": 28, "speed_km_per_s": 2.6, "lifetime_ps": 33, "percent_of_heat": 4.9}, {"branch": 2, "at": "q = (1/9, 0, 0)", "equivalent_wavevectors": 6, "frequency_cm-1": 28, "speed_km_per_s": 3.3, "lifetime_ps": 22, "percent_of_heat": 3.2}, {"branch": 3, "at": "q = (0, 0, 1/5)", "equivalent_wavevectors": 2, "frequency_cm-1": 29, "speed_km_per_s": 4.1, "lifetime_ps": 51, "percent_of_heat": 3.2}, {"branch": 1, "at": "q = (1/9, 0, 0)", "equivalent_wavevectors": 6, "frequency_cm-1": 19, "speed_km_per_s": 2.1, "lifetime_ps": 38, "percent_of_heat": 2.3}, {"branch": 5, "at": "q = (1/9, 0, 2/5)", "equivalent_wavevectors": 12, "frequency_cm-1": 69, "speed_km_per_s": 3.8, "lifetime_ps": 7.4, "percent_of_heat": 1.8}], "heat_capacity_weighted_anharmonic_linewidth_percent_of_frequency": 3.2, "cubic_forces_at_classical_thermal_displacements_percent_of_harmonic": 17, "four_phonon_percent_of_heat_carrying_phonons_scattering": 5, "tunnelling_percent_of_conductivity": 8}, "structure": {"cell": {"a": 5.109, "c": 9.971}, "sites": [["Ca", "2b", 0, 0, 0], ["Ga", "2c", "1/3", "2/3", 0.25], ["Ir", "2d", "2/3", "1/3", 0.25], ["O", "12i", 0.0109, 0.373, 0.6447]], "relaxed_in": "r²SCAN", "starting_structure": "a calculated one from the Alexandria database"}, "ground_state": {"method": "r²SCAN", "program": "dft", "energy_above_hull_meV_per_atom": 85, "magnetic_order": "antiferromagnetic"}, "notes_on_the_results": {"notes": ["The forces are those of the antiferromagnetic state that was calculated, at 0 K. Its spins then have less symmetry than the crystal, so the fit averages the force constants over their domains, and misses the harmonic forces by 3.1%. Heat that the spins carry is left out, and so is their scattering of phonons. That scattering would lower the lattice's part, above all where the spins are disordered.", "The conductivity would be 5% higher without four-phonon scattering, and unchanged in the relaxation-time approximation.", "Our own correction for the longest sound waves, which phono3py's mesh samples poorly, gives 15% of the conductivity.", "The grains' walls are taken to scatter every phonon. The conductivity in grains includes 0.33 W/(m K) of tunnelling, which was calculated again with the walls' scattering added to the modes' widths. The values by axis within one grain include tunnelling.", "Tunnelling isn't calculated again for the mean values without four-phonon scattering and with one isotope of each element, but is held at 0.33 W/(m K).", "By the fitted force constants, the lowest optical mode at Γ is 67 cm⁻¹, moving the atoms mostly perpendicular to c, with 54% of its kinetic energy on Ir, 25% on O and 20% on Ga; and the lowest mode of the waves that double the cell, at A, is 44 cm⁻¹, moving the atoms mostly perpendicular to c, with 50% of its kinetic energy on Ir, 25% on O and 19% on Ga. A mode can be low because its atoms are heavy, so these shares needn't show which atom is held most loosely.", "A separate calculation of its harmonic spectrum, by frozen waves, found no imaginary mode at its own wavevectors.", "The remaining notes are on the crystal's structure and ground state.", "In its magnetic order, a distortion strains the crystal by up to 0.6% and shifts atoms by up to 0.03 Å, which is averaged out in the structure that is given."]}, "run_times": {"this_property": ["Drawing of randomly displaced supercells: 2 s on 4 vCPUs (AMD EPYC).", "r²SCAN single point, 44 runs (spin-polarised): from 62 s (108 atoms, 18 k-points) to 28 min (180 atoms, 32 k-points) on 16 vCPUs, summing to 5.0 h.", "phono3py and FourPhonon, phonon Boltzmann transport with three-phonon scattering and randomly sampled four-phonon processes, after a fit of force constants to given forces (18 atoms, 405 three-phonon q-points): 3.3 min on 16 vCPUs (AMD EPYC).", "Together these used 82 vCPU-hours."]}}